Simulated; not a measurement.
{"formula": "KCuO", "space_group": "I4/mmm", "property": "phonon spectrum", "method": {"name": "harmonic phonons by finite displacements in r²SCAN", "program": "The DFT code for the forces and phonopy 4.13 for the interpolation, with our own scripts for the force constants and sums", "known_error": "In our tests of r²SCAN on insulators without moments, the highest optical frequency at Γ, without any longitudinal shift, was typically 1.3% from the measured one (91 crystals) and the entropy at 298 K 1.2% (62), with nine in ten within about 6 and 4%, but one soft polar mode was 30% too low."}, "notes": ["The force constants are from frozen waves at 4 distinct wavevectors, on a superlattice that is at least 10 Å across.", "The LO–TO splitting is from Born charges and ε∞ found by perturbation theory with r²SCAN.", "The optical frequencies at Γ are without the shift of the longitudinal modes.", "The sums over the modes are given whether or not the crystal survives to each temperature, and leave out anharmonicity and thermal expansion.", "An instability between the calculated wavevectors could be missed, as could a weak one to a uniform strain.", "The Debye temperature is that of a Debye spectrum with the same mean frequency, and can lie far from the usual one, which rests on the sound waves.", "The dispersion's lines are in the reciprocal axes of the conventional cell, and run from Γ up to the wave that doubles the primitive cell. A point with * is interpolated, which is least sure for the lowest branches, and can make a real mode imaginary. At ζ = 0 the longitudinal modes have their shift for that direction.", "Wavevectors q are in the reciprocal axes of the conventional cell. After ≡ comes the shortest equivalent one.", "The remaining notes are on the crystal's structure and ground state.", "r²SCAN puts Cu's and Ag's filled d levels too high, so such a compound's gap is typically 0.8 to 1.5 eV too narrow, and can close."], "values": {"has_imaginary_modes": false, "highest_frequency_cm-1": 640, "optical_frequencies_at_gamma_cm-1": [61, 61, 79, 90, 98, 113, 113, 121, 132, 143, 143, 144, 146, 149, 149, 153, 154, 165, 172, 196, 196, 204, 249, 249, 287, 528, 528, 544, 561, 574, 606, 606, 608], "highest_longitudinal_frequency_at_gamma_cm-1": 639, "frequencies_at_zone_boundary_cm-1": {"q = (1/2, 1/2, 0)": [35, 47, 52, 53, 83, 84, 105, 106, 107, 122, 122, 125, 128, 129, 140, 140, 144, 149, 154, 167, 169, 182, 193, 195, 202, 249, 251, 288, 524, 535, 548, 566, 568, 607, 610, 638], "q = (1/2, 0, 1/2)": [51, 63, 73, 91, 96, 97, 105, 107, 113, 118, 120, 124, 125, 128, 135, 136, 136, 160, 162, 168, 174, 184, 195, 195, 210, 259, 265, 298, 527, 532, 543, 565, 565, 608, 615, 618], "q = (0, 0, 1) ≡ (1, 0, 0)": [63, 63, 65, 65, 69, 72, 95, 100, 106, 106, 125, 133, 136, 137, 143, 143, 144, 150, 150, 161, 173, 177, 191, 191, 200, 250, 250, 288, 533, 533, 539, 563, 565, 616, 616, 640]}, "dispersion_cm-1": {"(ζ, 0, 0)": {"ζ = 0": [0, 0, 0, 61, 61, 79, 90, 98, 113, 120, 121, 132, 143, 144, 146, 149, 149, 153, 154, 161, 165, 172, 196, 204, 204, 249, 249, 287, 528, 528, 544, 561, 574, 606, 608, 639], "ζ = 1/2*": [31, 50, 63, 65, 68, 79, 95, 98, 110, 118, 119, 126, 129, 137, 137, 147, 150, 150, 153, 168, 169, 181, 193, 196, 202, 249, 250, 288, 526, 533, 543, 565, 567, 610, 612, 639], "ζ = 1": [63, 63, 65, 65, 69, 72, 95, 100, 106, 106, 125, 133, 136, 137, 143, 143, 144, 150, 150, 161, 173, 177, 191, 191, 200, 250, 250, 288, 533, 533, 539, 563, 565, 616, 616, 640]}, "(ζ, ζ, 0)": {"ζ = 0": [0, 0, 0, 61, 61, 79, 90, 98, 113, 120, 121, 132, 143, 144, 146, 149, 149, 153, 154, 161, 165, 172, 196, 204, 204, 249, 249, 287, 528, 528, 544, 561, 574, 606, 608, 639], "ζ = 1/4*": [20, 28, 56, 57, 69, 72, 100, 100, 110, 123, 124, 126, 130, 134, 142, 145, 152, 152, 155, 164, 168, 178, 196, 198, 203, 249, 250, 288, 526, 531, 547, 564, 571, 606, 609, 638], "ζ = 1/2": [35, 47, 52, 53, 83, 84, 105, 106, 107, 122, 122, 125, 128, 129, 140, 140, 144, 149, 154, 167, 169, 182, 193, 195, 202, 249, 251, 288, 524, 535, 548, 566, 568, 607, 610, 638]}, "(0, 0, ζ)": {"ζ = 0": [0, 0, 0, 61, 61, 79, 90, 98, 113, 113, 121, 132, 143, 143, 146, 149, 149, 153, 154, 165, 172, 173, 196, 196, 204, 249, 249, 311, 528, 528, 544, 561, 574, 606, 606, 608], "ζ = 1/2*": [45, 45, 92, 92, 92, 94, 95, 112, 116, 116, 123, 124, 124, 127, 133, 137, 144, 160, 160, 169, 173, 181, 196, 196, 214, 259, 259, 303, 530, 530, 543, 564, 569, 609, 609, 619], "ζ = 1": [63, 63, 65, 65, 69, 72, 95, 100, 106, 106, 125, 133, 136, 137, 143, 143, 144, 150, 150, 161, 173, 177, 191, 191, 200, 250, 250, 288, 533, 533, 539, 563, 565, 616, 616, 640]}}, "density_of_states": {"bin_width_cm-1": 40, "percent_of_modes": [1, 10, 17, 23, 16, 3, 6, 3, 0, 0, 0, 0, 0, 8, 6, 8]}, "mean_frequency_cm-1": 239, "mean_frequency_by_element_cm-1": {"K": 131, "Cu": 174, "O": 410}, "debye_temperature_of_the_mean_frequency_K": 458, "widest_gap_cm-1": 213, "branch_groups": [{"branches": 22, "range_cm-1": [0, 184], "kinetic_energy_percent": {"K": 52, "Cu": 41}}, {"branches": 3, "range_cm-1": [191, 214], "kinetic_energy_percent": {"Cu": 53, "O": 36, "K": 12}}, {"branches": 2, "range_cm-1": [249, 265], "kinetic_energy_percent": {"O": 87}}, {"branches": 1, "range_cm-1": [287, 311], "kinetic_energy_percent": {"O": 89}}, {"branches": 3, "range_cm-1": [524, 548], "kinetic_energy_percent": {"O": 99}}, {"branches": 2, "range_cm-1": [561, 574], "kinetic_energy_percent": {"O": 84, "Cu": 16}}, {"branches": 3, "range_cm-1": [606, 640], "kinetic_energy_percent": {"O": 70, "Cu": 30}}], "zero_point_energy_meV_per_atom": 44.4, "vibrational_free_energy_meV_per_atom": {"50 K": 44, "100 K": 40, "200 K": 23, "298 K": -4, "600 K": -127, "1000 K": -346}, "vibrational_entropy_J_per_K_mol_atoms": {"50 K": 3.4, "100 K": 10.7, "200 K": 22.2, "298 K": 30.3, "600 K": 46.4, "1000 K": 58.8}, "isochoric_heat_capacity_J_per_K_mol_atoms": {"50 K": 6.9, "100 K": 13.8, "200 K": 19.2, "298 K": 21.6, "600 K": 23.9, "1000 K": 24.6}, "isochoric_specific_heat_at_298_K_J_per_g_K": 0.546, "mean_on_site_force_constant_N_per_m": {"K": 43, "Cu": 200, "O": 192}, "rms_displacement_along_one_axis_at_298_K_Å": {"K": 0.131, "Cu": 0.118, "O": 0.123}, "rms_displacement_along_one_axis_at_0_K_Å": {"K": 0.061, "Cu": 0.049, "O": 0.063}, "rms_displacement_by_axis_at_298_K_Å": {"K": {"c": 0.126, "perpendicular to c": 0.133}, "Cu": {"c": 0.128, "perpendicular to c": 0.112}, "O": {"c": 0.142, "perpendicular to c": 0.113}}}, "structure": {"cell": {"a": 9.246, "c": 5.487}, "sites": [["K", "8i", 0.3105, 0, 0], ["Cu", "8h", 0.3609, 0.3609, 0], ["O", "8j", 0.2218, 0.5, 0]], "relaxed_in": "r²SCAN", "starting_structure": "a measured one from the Crystallography Open Database"}, "ground_state": {"method": "r²SCAN", "program": "dft", "energy_above_hull_meV_per_atom": 0, "magnetic_order": "none"}, "notes_on_the_results": {"notes": ["The zone's boundary is listed only where a wave doubles the cell. The softest mode there has 43% of its kinetic energy on Cu, 38% on K and 18% on O, and moves the atoms mostly along c."]}, "run_times": {"this_property": ["r²SCAN single point, 26 runs: from 10 s (12 atoms, 128 k-points) to 41 s (24 atoms, 64 k-points) on 16 vCPUs, summing to 8.7 min.", "r²SCAN DFPT permittivity and Born charges with their ground state (12 atoms, 81 k-points, further k-points of its own for the field's response): 18 s on 16 vCPUs (AMD EPYC).", "phonopy, phonon spectrum and thermal properties from given force constants (12 atoms): 3 s on 4 vCPUs (AMD EPYC).", "phonopy, phonon density of states from given force constants (12 atoms): 2 s on 4 vCPUs (AMD EPYC).", "phonopy, phonon dispersion from given force constants (12 atoms): 2 s on 4 vCPUs (AMD EPYC).", "Together these used 2.4 vCPU-hours."]}}